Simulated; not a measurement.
{"material": "amorphous Ge₃₆S₅₀Te₁₄", "nominal_atomic_percent": {"Ge": 36.0, "S": 50.0, "Te": 14.0}, "how_its_cells_were_made": "A learned potential (a NEP) cooled 6 melts of about 100 atoms (starting temperature 1200 K) at 0.7 K/ps, under 0.3 GPa, and another, PET-MAD, annealed them. VASP, in r²SCAN+rVV10 without spin, then relaxed each glass's atoms and volume at 0 K. The melts were cooled under a load, which was chosen to bring six trial glasses near their measured densities. So fast a quench leaves more disorder than a real glass has, and the composition may really crystallise or unmix.", "cells": 6, "density": {"method": "The volume that VASP's r²SCAN+rVV10 gave after the learned potential's quench.", "known_error": "It was about 4% under the measured density in 32 chalcogenide glasses and films.", "g_per_cm3": 3.52}, "thermal_conductivity": {"method": "Calculated by the harmonic theory of Allen and Feldman, in r²SCAN+rVV10 without spin, by our plane-wave PAW DFT code. That relaxed each cell's atoms again at its volume, to 0.003 eV/Å, and found its force constants by perturbation theory, at 300 eV and Γ. They were interpolated to 4×4×4 wavevectors, with the long-ranged forces of the Born charges. A mode's diffusivity sums its couplings to the others by the heat flux, and we gave that sum's delta function a Gaussian's standard deviation of 0.51 to 0.54 meV, which is four spacings of the lower half of the modes. The modes have Bose–Einstein statistics, and the structure is frozen at every temperature. Anharmonicity, the long free paths of sound waves, any electrons' heat and a film's interfaces are left out.", "known_error": "It usually reads low, and it failed its check on changes. For about 35 chalcogenide glasses and films at room temperature, it gave a median of about 0.75 of the measured value, and 0.6 to 1.15 for eight in ten. Most bulk selenides read about 0.7, as did Ge₂Sb₂Te₅, the best-measured film, while one laboratory's films and two Te-rich glasses mostly read high. It followed the changes among bulk Ge–Ga–Se glasses, but among like tellurides it did worse than assuming none. Other temperatures are unchecked, and many such glasses soften or crystallise below 600 K.", "numerical_tests": "In tests on about ten chalcogenide cells, another k-point moved the value at 300 K by up to 4%, and the recommended 500 eV by about 1% at most. Leaving out the Born charges' forces lowered it by 2 to 6%. VASP's force constants, with our own sum, gave 7% more in one cell. Twice the atoms moved GeSe₂'s by −1 ± 3%.", "at_300_k_w_per_m_k": 0.18, "its_standard_error_over_the_cells": 0.003, "by_cell_at_300_k_w_per_m_k": {"1": 0.182, "2": 0.178, "3": 0.188, "4": 0.178, "5": 0.167, "6": 0.186}, "thermal_diffusivity_at_300_k_mm2_per_s": 0.135, "by_temperature_w_per_m_k": {"100 K": 0.148, "150 K": 0.164, "200 K": 0.172, "250 K": 0.177, "300 K": 0.18, "400 K": 0.183, "500 K": 0.184, "600 K": 0.185}}, "minimum_thermal_conductivity": {"method": "Cahill and Pohl's formula, for comparison, with the speeds of sound from Voigt's averages of VASP's r²SCAN+rVV10 elastic constants. For those a learned potential proposed how the ions follow a strain.", "known_error": "It reads high. For about 35 chalcogenides, the value at 300 K was a median 1.3 times the measured one, and 1.1 to 2.1 for eight in ten. Such cells' Young's moduli average about 14% under the measured ones, so the speeds are probably a little low.", "longitudinal_and_transverse_speeds_km_per_s": [2.64, 1.47], "at_300_k_w_per_m_k": 0.33, "at_high_temperature_w_per_m_k": 0.33}, "thermodynamics": {"method": "Our harmonic sums over the same r²SCAN+rVV10 modes of our DFT code, at constant volume.", "known_error": "They weren't checked against measurements. They leave out anharmonicity, expansion, the glass transition and the configurational entropy.", "heat_capacity_j_per_g_k": {"100 K": 0.237, "150 K": 0.301, "200 K": 0.339, "250 K": 0.362, "300 K": 0.376, "400 K": 0.392, "500 K": 0.4, "600 K": 0.405}, "vibrational_entropy_at_300_k_j_per_k_and_mole_of_atoms": 34.3, "zero_point_energy_mev_per_atom": 36.8}, "vibrations": {"method": "Our sums over the same harmonic r²SCAN+rVV10 modes and Allen–Feldman diffusivities of our DFT code, with the cells pooled. A participation ratio is 1 where all atoms share a mode's energy equally.", "known_error": "They weren't checked against measurements. In four cells of various glasses, VASP's wavenumbers agreed within about 5 cm⁻¹ (root mean square). So small a cell describes the lowest band poorly, and overstates a localised mode's participation ratio.", "columns": ["per cent of the modes", "their mean diffusivity in mm²/s", "per cent of the conductivity at 300 K", "their mean participation ratio at Γ", "per cent of the infrared intensity at Γ, by the Born charges of every cell"], "by_wavenumber_per_cm": {"0 to 50": [10.5, 0.377, 32.2, 0.33, 0.6], "50 to 100": [18.8, 0.216, 32.9, 0.42, 2.5], "100 to 150": [17.8, 0.123, 17.4, 0.36, 6.4], "150 to 200": [12.4, 0.063, 6.0, 0.25, 6.5], "200 to 250": [6.5, 0.03, 1.5, 0.11, 5.4], "250 to 300": [3.7, 0.02, 0.5, 0.05, 9.7], "300 to 350": [9.6, 0.04, 2.5, 0.13, 24.9], "350 to 400": [13.2, 0.062, 5.1, 0.18, 32.9], "400 to 450": [7.5, 0.042, 1.9, 0.13, 11.2]}}, "dielectric_response": {"method": "Perturbation theory in r²SCAN+rVV10 by our DFT code, on one shifted k-point, with the ions' part from the harmonic modes at Γ. One soft mode can dominate that part in a cell, so these are medians over every cell.", "known_error": "These weren't checked against measurements, and defect levels in a quenched cell's gap can inflate them. In 99 chalcogenide cells the electronic constant was a median 6% above that of a method in VASP, and the static one 9%.", "electronic_dielectric_constant": 6.5, "static_dielectric_constant": 10.1, "mean_born_charges_e": {"Ge": 2.38, "S": -1.56, "Te": -0.54}}, "run_times": ["r²SCAN+rVV10 relaxation, perturbation theory with a field and Allen–Feldman sums in our DFT code, 6 runs (100 atoms): 667 to 776 s each on 16 vCPUs (AMD EPYC)."]}